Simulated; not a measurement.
{"formula": "YMn3Pd12", "space_group": "P4/mmm", "property": "relaxed structure and formation energy", "method": {"name": "r²SCAN", "program": "dft", "known_error": "On magnetic metals in our tests, it missed measured formation enthalpies by 0.08 eV per atom and volumes by 2% on average. Its competing phases and elements may have used any of our builds. Put on one zero, their energies agreed within 0.13 meV per atom in nine of ten, but about one magnetic run in fifty ended in another state."}, "notes": ["A learned potential took the relaxation's first steps, and DFT finished it. No distortion of lower symmetry was looked for, except any that an order of spins or orbitals brings, so the crystal may be unstable against one.", "The hull is built from a list of measured and predicted phases of these elements, in the same method. Most of those were relaxed by a learned potential and then loosely by DFT, which in a few left the potential's cell as it was.", "In our tests the cohesive energies of 22 transition metals missed by 0.4 eV per atom on average, and a compound carries its elements' errors in proportion.", "The states at the Fermi level are averaged over about 0.1 eV.", "A label such as Mn1 counts that element's sites, in the structure's order.", "The formation energy is relative to hcp Y (ferromagnetic in r²SCAN, unlike the real metal; the moments lower that metal by about 40 meV per Y atom), antiferromagnetic δ-Mn (lower in r²SCAN than its usual form) and fcc Pd (ferromagnetic in r²SCAN, unlike the real metal; the moments lower that metal by about 10 meV per Pd atom).", "Our list of phases has no other structure of this formula, so none was compared.", "r²SCAN can give a metal moments that are too large, or that the real one lacks, and can choose the wrong order."], "caution": "Some of these results are doubtful; see the notes after them.", "values": {"formation_energy_eV_per_atom": -0.478, "energy_above_hull_meV_per_atom": 16, "cohesive_energy_eV_per_atom": 4.42, "band_gap_eV": 0.0, "states_at_fermi_level_per_eV_per_atom": 0.77, "unenhanced_sommerfeld_coefficient_mJ_per_K2_per_mol_of_atoms": 1.81, "density_g_per_cm3": 10.28, "volume_Å3_per_atom": 15.45, "magnetic_order": "antiferromagnetic", "kind_of_order_is_decided_in_this_method": false, "net_moment_μB_per_formula_unit": 0.0, "dimensions_of_bonding": 3, "is_polar": false, "nearest_neighbours_Å": {"Mn–Pd": 2.75, "Pd–Pd": 2.75, "Y–Pd": 2.8}, "neighbours": {"Y": "12 Pd (4 at 2.80 and 8 at 2.91 Å) [cuboctahedron]", "Mn1 and Mn2": "12 Pd at 2.75 to 2.80 Å [cuboctahedron]", "Pd1": "4 Y at 2.80 Å and 8 Pd at 2.91 Å [cuboctahedron]", "Pd2 and Pd3": "8 Pd at 2.75 to 2.76 Å and 4 Mn at 2.80 Å [cuboctahedron]", "Pd4": "8 Pd (2 at 2.75, 4 at 2.80 and 2 at 2.91 Å), 2 Mn at 2.76 Å and 2 Y at 2.91 Å [cuboctahedron]", "Pd5": "4 Mn at 2.75 Å and 8 Pd (2 at 2.75, 2 at 2.76 and 4 at 2.80 Å) [cuboctahedron]"}, "shortest_distances_of_other_pairs_Å": {"Mn–Mn": 3.82, "Y–Y": 3.96}, "lowest_mixture_of_other_formulas": [{"formula": "MnPd3", "space_group": "I4/mmm", "share_of_atoms": 0.75, "formation_energy_eV_per_atom": -0.364, "structure_is_from": "the Materials Project"}, {"formula": "YPd3", "space_group": "Pm-3m", "share_of_atoms": 0.25, "formation_energy_eV_per_atom": -0.883, "structure_is_from": "the Materials Project"}], "energy_above_that_mixture_meV_per_atom": 16}, "structure": {"cell": {"a": 3.963, "c": 15.742}, "sites": [["Y", "1a", 0, 0, 0], ["Mn", "1b", 0, 0, 0.5], ["Mn", "2g", 0, 0, 0.2576], ["Pd", "1c", 0.5, 0.5, 0], ["Pd", "1d", 0.5, 0.5, 0.5], ["Pd", "2h", 0.5, 0.5, 0.2567], ["Pd", "4i", 0, 0.5, 0.1355], ["Pd", "4i", 0, 0.5, 0.3789]], "relaxed_in": "r²SCAN", "before_relaxation": {"source": "a calculated one from the Alexandria database", "space_group": "P4/mmm", "cell": {"a": 3.991, "c": 15.816}, "sites": [["Y", "1a", 0, 0, 0], ["Mn", "1b", 0, 0, 0.5], ["Mn", "2g", 0, 0, 0.2579], ["Pd", "1c", 0.5, 0.5, 0], ["Pd", "1d", 0.5, 0.5, 0.5], ["Pd", "2h", 0.5, 0.5, 0.2573], ["Pd", "4i", 0, 0.5, 0.1361], ["Pd", "4i", 0, 0.5, 0.379]]}}, "notes_on_the_results": {"notes": ["The relaxed crystal is itself among the listed phases, one from Alexandria.", "The magnetic order is undecided, since the lowest states are too close to rank with confidence."]}, "run_times": {"relaxation_and_ground_state": ["The learned potential PET-OMat, first guess at the structure, which DFT may not use (16 atoms): 8 s on 4 vCPUs (Intel Xeon).", "r²SCAN single point (16 atoms, 32 k-points, spin-polarised): 17 s on 4 vCPUs (Intel Xeon).", "r²SCAN single point, 20 runs (spin-polarised): from 11 s (16 atoms, 196 k-points, light settings) to 1.9 min (64 atoms, 64 k-points, light settings) on 16 vCPUs, summing to 13 min.", "r²SCAN relaxation (16 atoms, 196 k-points, spin-polarised, 5 steps): 21 s on 16 vCPUs (AMD EPYC).", "r²SCAN single point with band energies (32 atoms, 576 k-points, bands at 77 k-points, spin-polarised): 2.4 min on 16 vCPUs (AMD EPYC).", "Together these used 4.3 vCPU-hours."]}}